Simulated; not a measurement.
{"formula": "HfMnCo", "space_group": "Imma", "property": "magnetic ground state among collinear orders", "method": {"name": "r²SCAN", "program": "dft", "known_error": "On metals of V to Ni other than oxides and halides in our tests, it told rightly whether a magnet has a net moment or is an antiferromagnet in 82 of 96, made strong magnets' net moments 14% too large on average, and gave moments to 13 of 22 that have no magnetic order. Its competing phases and elements may have used any of our builds. Put on one zero, their energies agreed within 0.13 meV per atom in nine of ten, but about one magnetic run in fifty ended in another state."}, "notes": ["The moments are spins alone, and a site's is that within a sphere whose radius is about 0.4 of its atom's shortest bond.", "The values with spin–orbit coupling rest on a further run, with no atom moved and the spins started along c. All the others leave it out.", "Moments that are too large can reverse the polarisation's sign, as they do in iron.", "r²SCAN puts the magnetic metals Cr, Fe and Co too low in energy beside many of their compounds, so one that has been made can seem unstable, most of all where that element is among its competing phases.", "In our tests r²SCAN made most magnetic metals' net moments too large, a few by over half. A weak moment can be several times too large, and even a large one may not be real."], "caution": "Some of these results are doubtful; see the notes after them.", "structure": {"cell": {"a": 5.171, "b": 4.954, "c": 6.891}, "sites": [["Hf", "4e", 0, 0.25, 0.6305], ["Mn", "4c", 0.25, 0.25, 0.25], ["Co", "4a", 0, 0, 0]], "relaxed_in": "r²SCAN", "starting_structure": "a calculated one from the Alexandria database"}, "values": {"magnetic_order": "ferromagnetic", "kind_of_order_is_decided_in_this_method": true, "net_moment_μB_per_formula_unit": 3.56, "magnetisation_T": 0.94, "site_moments_μB": {"Hf": -0.48, "Mn": 2.96, "Co": 1.56}, "spin_polarisation_at_fermi_level_percent": -20, "with_spin_orbit": {"sizes_of_spin_moments_μB": {"Hf": 0.48, "Mn": 2.96, "Co": 1.56}, "net_spin_moment_μB_per_formula_unit": 3.55}, "without_it_on_the_same_k_points": {"sizes_of_spin_moments_μB": {"Hf": 0.49, "Mn": 2.96, "Co": 1.56}, "net_spin_moment_μB_per_formula_unit": 3.54}, "list_of_orders": [{"order": "parallel spins", "energy_meV_per_magnetic_atom": 0}, {"order": "spins opposed in none of the Co–Co pairs at 2.48 Å, 1/4 of the Co–Mn pairs at 2.48 Å and half of the Mn–Mn pairs at 2.58 Å", "energy_meV_per_magnetic_atom": 111}, {"order": "spins opposed in none of the Co–Co pairs at 2.48 Å, half of the Co–Mn pairs at 2.48 Å and all of the Mn–Mn pairs at 2.58 Å (0.8 μB on Co)", "energy_meV_per_magnetic_atom": 117}, {"order": "spins opposed in all of the Co–Co pairs at 2.48 Å, half of the Co–Mn pairs at 2.48 Å and none of the Mn–Mn pairs at 2.58 Å (0.6 μB on Co)", "energy_meV_per_magnetic_atom": 188}]}, "ground_state": {"method": "r²SCAN", "program": "dft", "energy_above_hull_meV_per_atom": 20}, "notes_on_the_results": {"notes": ["By their coarse meshes of k-points, the list's energies can be several meV off.", "The polarisation is averaged over about 0.1 eV, and is negative since it favours the minority spin.", "The opposed moments on Hf are too small to count in the order's name, and over 0.5 μB they would make it ferrimagnetic.", "This is the lowest state found from 14 collinear starts. The list's distances and energies, per Mn or Co atom, are from rougher runs with fewer k-points, on the structure relaxed from parallel spins. With the two compared states relaxed and with the full k-points, the best other state (spins opposed in all of the Mn–Mn pairs at 2.58 Å) lies 74 meV per Mn or Co atom higher. The list leaves out further states, from +120 up.", "The best other state, which lay at +120 meV per Mn or Co atom in the rougher runs, has relaxed into a structure that differs from the ground state's by a strain of up to 6.3% and shifts of up to 0.03 Å. A start with parallel spins that is relaxed from there reaches no clearly lower form."]}}